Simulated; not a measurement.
{"property": "adsorption energy", "adsorbate": "Hf(OiPr)4", "adsorbate_name": "tetraisopropoxohafnium", "adsorbate_formula": "C12H28HfO4", "surface": "bare Ru(0001)", "series": ["Adsorption of compounds of Hf on bare Ru(0001), changing the ligands", "Adsorption of Hf(OiPr)4 on the close-packed faces of bare metals, changing the metal", "Adsorption of Hf(OiPr)4 on the metals, nitrides and oxides that meet in selective deposition, changing the surface", "Adsorption of Hf(OiPr)4 on Ru(0001), changing how the surface is ended"], "definition": "The energy of the slab with one adsorbate, less those of the relaxed clean slab and the free adsorbate, so that a negative one means binding. It has no zero-point, thermal or spin–orbit term.", "method": "Plane-wave PAW DFT, with a dipole correction and Gaussian smearing of 0.2 eV, extrapolated to none. r²SCAN+rVV10 relaxed the slabs at a cutoff of 570 eV with a shifted 2×2 mesh, and their energies are single points with a shifted 3×3 mesh. rev-vdW-DF2 and vdW-DF2 each relaxed the lowest structure and its references again, with no search of its own (so a looser form may be lower in it) and with the slab scaled to its own lattice, at 510 eV (570 for vdW-DF2). The free adsorbate is in a box, at Γ with 0.01 eV of smearing, relaxed from a conformer that the learned potential OrbMol chose. The DFT code's cutoffs are the middle of a smooth edge, and its single points have its search for lower electronic states. The slab's runs have no spin.", "slab": "The slab was cut from the bulk crystal, with 4 atomic layers. The lowest 2 are held at the bulk's places. Its pattern was then repeated in a wider cell. Its cell has 100 Ru, and one adsorbate on one side, which is 0.63 per nm².", "search": "The learned potential PET-MAD with D3 and another learned potential proposed poses from 240 starts and 48 further moves. DFT took a few steps in 10 trials, and went on to relax 4. The search was for the whole molecule, and didn't look for its reactions, whose products may lie much lower. Starts were put in contact, so a barrier may lie between the gas and a structure here.", "known_errors": "Against 16 measured energies of NH₃ and small organic molecules on Cu, Ag, Au and Pt, r²SCAN+rVV10 failed our check. It missed them by 0.22 eV on average (31% of their mean), always binding too strongly, and changes between like cases by 0.22 eV (42%). The other methods' errors in the energies were 11% in rev-vdW-DF2, 34% in vdW-DF2 and 55% in RPBE (4 cases). None of those adsorbates had Hf. Against the RPA on its own structures, on Cu, Ru, Mo and TiN, r²SCAN+rVV10 bound molecules more strongly by 0.42 eV on average (44%, in 38 cases), and atoms and radicals by 0.45 eV (12%, in 17). rev-vdW-DF2 did so by 21% and 13%. In 70 random cases, two searches that were at least as thorough as this one differed by over 0.05 eV in five (by up to 1.2 eV, or about 50%), and in a sixth only one of them found a minimum with the molecule whole. So a lower structure is missed in a few per cent or more. In 25 cases, 1.3 to 2 times the area moved the energy by 0.02 eV on average (1%), and 0.19 at most. On ten metallic faces two more held layers moved CO's and O's energies by 0.06 eV on average (2%), and by 0.13 at most.", "notes": ["The energies count from a single molecule, but its vapour can be largely dimers or larger clusters, from which it would bind less strongly."], "adsorption_energy_eV": {"r²SCAN+rVV10": -3.45, "rev-vdW-DF2": -2.71, "vdW-DF2": -1.61}, "agreement": "The 3 functionals agree on the sign. They span 1.84 eV, or 53% of r²SCAN+rVV10's value.", "log10_of_the_desorption_rate_per_s": {"about": "Only an estimate, which takes the binding energy for the barrier. Its prefactor of 1e16 per second is assumed, and could be off by two or three powers of ten. Each 0.1 eV of error in the energy is about another, and r²SCAN+rVV10 mostly binds too strongly, so the true rate is probably higher, and may lie outside the range. A reaction may come first.", "150 °C": {"r²SCAN+rVV10": -25, "range_over_the_functionals": [-25, -3]}, "300 °C": {"r²SCAN+rVV10": -14, "range_over_the_functionals": [-14, 2]}}, "in_r²SCAN+rVV10": {"geometry": {"about": "A bond here is a distance within 0.4 Å of the sum of two covalent radii, or 0.3 Å with H.", "binding": "Its Hf is bonded to 1 Ru of the surface; 3 of its O are each bonded to 1 Ru of the surface; 1 of its H is bonded to 1 Ru of the surface.", "bonds_to_the_surface": {"adsorbate Hf (which had bonds to 4 O) to surface Ru": {"ang": [2.58], "bond_index_ICOBI": [0.72]}, "adsorbate O (which had bonds to 1 C and 1 Hf) to surface Ru": {"ang": [2.15, 2.16, 2.17], "bond_index_ICOBI": [0.29, 0.28, 0.29]}, "adsorbate H (which had bonds to 1 C) to surface Ru": {"ang": [2.06], "bond_index_ICOBI": [0.06]}}, "height_of_its_lowest_O_over_the_outermost_Ru_ang": 2.19, "its_most_changed_bonds_free_and_adsorbed_ang": {"Hf–O": [[1.92, 2.123], [1.92, 2.109], [1.919, 2.072], [1.922, 1.932]], "C–O": [[1.404, 1.429], [1.404, 1.428], [1.404, 1.426], [1.405, 1.417]], "C–H": [[1.091, 1.114], [1.093, 1.114], [1.093, 1.113], [1.093, 1.101]]}, "largest_move_in_the_slab_but_for_H_ang": {"Ru": 0.11}, "shortest_distance_to_its_periodic_images_ang": 4.54}, "parts_of_the_energy_eV": {"straining_the_slab": 0.31, "straining_the_adsorbate": 3.04, "between_its_periodic_images_without_the_slab": -0.03, "joining_the_two_in_those_shapes": -6.77}, "rVV10's_term_within_the_whole_eV": -1.69, "bader_charges_e": {"net_on_the_adsorbate's_atoms": -0.19, "at_its_closest_bonds_before_and_after": {"adsorbate Hf (which had bonds to 4 O)": [2.64, 2.37], "adsorbate O (which had bonds to 1 C and 1 Hf)": [-1.27, -1.19], "adsorbate H (which had bonds to 1 C)": [-0.01, -0.04], "surface Ru": [-0.06, -0.4]}}, "dipole_of_the_free_adsorbate_debye": 0.11, "work_function_clean_and_covered_eV": [5.15, 3.74], "d_band_centre_of_the_clean_site_from_the_fermi_level_eV": {"Ru": -1.58}, "other_relaxed_structures": [{"binding": "3 of its O are each bonded to 1 Ru of the surface.", "closest_bonds": ["adsorbate O (which had bonds to 1 C and 1 Hf) to surface Ru, 2.19 Å", "adsorbate O (which had bonds to 1 C and 1 Hf) to surface Ru, 2.19 Å"], "energy_from_the_same_zero_eV": -3.43}, {"binding": "3 of its O are each bonded to 1 Ru of the surface; 1 of its H is bonded to 1 Ru of the surface.", "closest_bonds": ["adsorbate O (which had bonds to 1 C and 1 Hf) to surface Ru, 2.17 Å", "adsorbate O (which had bonds to 1 C and 1 Hf) to surface Ru, 2.20 Å"], "energy_from_the_same_zero_eV": -3.4}, {"binding": "3 of its O are each bonded to 1 Ru of the surface.", "closest_bonds": ["adsorbate O (which had bonds to 1 C and 1 Hf) to surface Ru, 2.21 Å", "adsorbate O (which had bonds to 1 C and 1 Hf) to surface Ru, 2.21 Å"], "energy_from_the_same_zero_eV": -3.37}], "structure": {"about": "In Å, from the slab's nearest atom, with z along the outward normal.", "cell_ang": [[13.485, 0.0, 0.0], [-6.743, 11.678, 0.0], [0.0, 0.0, 30.0]], "adsorbate": ["Hf -2.29 3.94 2.32", "C -4.14 5.81 5.72", "C -3.70 6.07 4.29", "C -2.84 7.32 4.16", "O -2.97 4.95 3.82", "H -4.73 6.64 6.10", "H -3.27 5.68 6.36", "H -4.75 4.90 5.77", "H -4.58 6.19 3.65", "H -1.94 7.22 4.77", "H -3.39 8.20 4.50", "H -2.55 7.48 3.12", "C 1.67 4.34 3.37", "C 0.50 5.28 3.24", "C 0.93 6.72 3.02", "O -0.39 4.86 2.21", "H 1.34 3.31 3.46", "H 2.29 4.60 4.24", "H 2.31 4.40 2.48", "H -0.10 5.25 4.17", "H 0.08 7.37 2.83", "H 1.63 6.76 2.15", "H 1.50 7.10 3.86", "C -0.05 0.19 2.96", "C -1.30 1.04 3.03", "C -1.55 1.51 4.46", "O -1.17 2.19 2.20", "H 0.85 0.80 3.07", "H 0.03 -0.39 2.02", "H -0.06 -0.59 3.73", "H -2.16 0.45 2.67", "H -0.69 2.08 4.82", "H -2.44 2.13 4.53", "H -1.69 0.65 5.12", "C -5.07 0.78 3.39", "C -4.91 2.28 3.25", "C -6.24 2.96 2.98", "O -3.94 2.61 2.25", "H -4.12 0.29 3.62", "H -5.46 0.35 2.46", "H -5.79 0.55 4.18", "H -4.52 2.70 4.19", "H -6.12 4.01 2.72", "H -6.90 2.88 3.85", "H -6.79 2.44 2.17"], "nearest_atoms_of_the_slab": ["Ru 0.00 0.00 0.00", "Ru -6.79 2.38 0.02", "Ru -0.04 4.73 0.08", "Ru -1.32 2.30 0.05", "Ru -4.08 2.38 0.10", "Ru 1.33 7.06 0.02", "Ru -5.42 0.01 0.01", "Ru 2.70 4.70 0.00", "Ru -2.77 4.79 -0.07", "Ru -2.73 -0.01 0.00", "Ru -5.42 4.75 -0.01", "Ru 1.34 -2.32 0.00", "Ru -1.39 -2.31 0.00", "Ru -1.41 7.06 0.00", "Ru 4.04 7.05 0.00", "Ru 1.37 2.37 -0.01", "Ru 2.70 0.04 0.00", "Ru -8.14 4.72 0.00", "Ru -9.46 2.37 0.01", "Ru -0.03 9.40 0.01", "Ru -8.13 0.03 0.01", "Ru -4.08 7.05 0.00", "Ru 2.68 9.38 0.01", "Ru -2.72 9.38 0.01"]}}, "as_the_other_functionals_relaxed_it": {"rev-vdW-DF2": {"lattice_longer_by_percent": 0.5, "binding": "Its Hf is bonded to 1 Ru of the surface; 3 of its O are each bonded to 1 Ru of the surface.", "bond_from_its_Hf_to_Ru_ang": 2.59}, "vdW-DF2": {"lattice_longer_by_percent": 3.6, "binding": "Its Hf is bonded to 1 Ru of the surface; 3 of its O are each bonded to 1 Ru of the surface.", "bond_from_its_Hf_to_Ru_ang": 2.69}}, "orbital_levels_from_the_vacuum_eV": {"about": "An empty level within 1.2 eV of the vacuum is left out.", "r²SCAN+rVV10": {"free_adsorbate": {"highest_filled": -6.18}}}, "runs_below": "They are those on the slab with its adsorbate, and any that ran out of memory. The references' had like inputs, and are left out with their warnings. The first steps were stopped after six on purpose, which the DFT code can call a failure.", "run_times": ["relaxations with a learned potential, and not DFT (145 atoms): 58 s on one shared H100.", "search for poses with the learned potential PET-MAD-S 1.6.0 and D3 (145 atoms): 2,152 s on 16 vCPUs (AMD EPYC).", "run in the DFT code that needed more memory, 9 runs: 77 to 201 s each on 8 vCPUs (AMD EPYC).", "r²SCAN+rVV10 first steps from several poses in the DFT code, 3 runs (145 atoms): 904 to 1,783 s each on 16 vCPUs (AMD EPYC).", "r²SCAN+rVV10 relaxation, 4 runs (145 atoms): 294 to 2,757 s each on 16 vCPUs (AMD EPYC, Intel Xeon).", "run in the DFT code that needed more memory: 1,163 s on 16 vCPUs (AMD EPYC).", "r²SCAN+rVV10 single point (145 atoms): 843 s on 32 vCPUs (AMD EPYC).", "r²SCAN+rVV10 single point, 3 runs (145 atoms): 878 to 988 s each on 16 vCPUs (AMD EPYC).", "rev-vdW-DF2 relaxation (145 atoms): 2,350 s on 8 vCPUs (AMD EPYC).", "rev-vdW-DF2 single point (145 atoms): 259 s on 16 vCPUs (AMD EPYC).", "vdW-DF2 relaxation (145 atoms): 688 s on 16 vCPUs (AMD EPYC).", "vdW-DF2 single point (145 atoms): 214 s on 32 vCPUs (Intel Xeon)."]}